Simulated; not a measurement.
{"formula": "KCr2HfO8", "space_group": "C2/m", "property": "refractive index and optical absorption", "method": {"name": "r²SCAN+U by independent particles, moved to HSE06's gap, without excitons, local fields, phonons or spin–orbit coupling", "program": "dft", "known_error": "Our tests don't cover a spectrum that fails its checks."}, "notes": ["HSE06 can hold up moments and open a false gap in a compound that is really a metal, as many with one d electron or a mixed valence are.", "The remaining notes are on the crystal's structure and ground state.", "r²SCAN+U can choose the wrong magnetic order, or give one to a crystal that really has none."], "caution": "Some of these results are doubtful; see the notes after them.", "structure": {"cell": {"a": 9.087, "b": 5.645, "c": 7.741, "beta": 93.45}, "sites": [["K", "2a", 0, 0, 0], ["Cr", "4i", 0.3647, 0, 0.7233], ["Hf", "2c", 0, 0, 0.5], ["O", "4i", 0.2191, 0, 0.5797], ["O", "4i", 0.3142, 0, 0.9169], ["O", "8j", 0.0361, 0.2527, 0.3132]], "relaxed_in": "r²SCAN+U (U = 1 eV on Cr)", "starting_structure": "a calculated one from the Alexandria database"}, "values": {"refractive_index_at_589_nm": null, "onset_of_direct_absorption_at_1_per_μm_eV": null}, "ground_state": {"method": "r²SCAN+U", "program": "dft", "energy_above_hull_meV_per_atom": 69, "magnetic_order": "ferromagnetic"}, "notes_on_the_results": {"notes": ["The unshifted direct gap is under 0.15 eV. The dipoles grow as one over that gap, and a shift doesn't shrink them, so the absorption near the edge can be far too high. So none of the figures in these notes is given as a value.", "Optical spectrum by independent particles, in the DFT code with r²SCAN+U, without excitons, local fields, phonons or spin–orbit coupling. Every transition is moved up by 0.18 eV, which makes the least direct gap 0.32 eV, as in HSE06. The band gap in HSE06 is 0.24 eV, and without phonons nothing is absorbed between the two. The calculated cell, of 24 atoms, is nearly 2 copies of a smaller one, whose bands it folds together, so the least direct gap here may be an indirect gap of that smaller cell.", "The transition across r²SCAN+U's least direct gap is weak: its Kane energy 2|p|²/m is 0.02 eV, as a mean over polarisations. No transition at that point up to 3.0 eV higher has a mean Kane energy of 1 eV.", "Averaged over polarisations, absorption reaches 1 per μm (10⁴ cm⁻¹) at 0.41 eV, which is 0.17 eV above the band gap of 0.24 eV, and 10 per μm at 0.52 eV. At 589 nm (2.10 eV) it is 0.36 per μm.", "Some polarisation reaches 1 per μm at 0.34 eV, and at 0.45 eV all of them do, a spread of 0.11 eV. The first polarisation lies along b and the last at 20° from c, 90° apart.", "Up to 7 eV, the mean ε₂, smoothed by 0.1 eV, has peaks of 22 at 0.6 eV, 2.2 at 3.2 eV and 4.6 at 5.4 eV.", "With the ions held, the mean permittivity is 12.47 in the static limit, for a long-wave index of 3.53 and a birefringence of 1.081. At 589 nm the mean refractive index is 1.98 (1.83 at 38° from a, 1.98 along b and 2.11 at 35° from c), with a birefringence of 0.280. That photon's energy lies above the direct gap, so the index there is the real part of a complex one, and can change fast with the wavelength. The mean index rises by 0.2635 from 656 to 486 nm, for an Abbe number of 3.7, which doesn't count, since the crystal absorbs at or near those wavelengths.", "Sunlight (AM1.5G) offers 69.0 mA/cm² above the band gap of 0.24 eV, of which a film 500 nm thick on a mirror, with no reflection at its front, absorbs 38.4 by direct transitions. With only the radiative loss of a perfect absorber with that gap, the film's efficiency would be 1.2%.", "The shift exceeds the gap that it corrects, so the strength of the absorption near the edge is uncertain. In a magnet one shift for all transitions is crude, and those within an ion's own shell, which colour many such crystals, are missing. Its magnetic order, with its orbitals, has less symmetry than the given structure, and so adds to any difference between polarisations. Domains, or warmth, would average that part out.", "The remaining notes are on the crystal's structure and ground state.", "A distortion to a lower symmetry shifts atoms by up to 0.08 Å, which is averaged out in the structure that is given.", "In our tests on oxides of tetravalent or pentavalent Cr, so narrow a gap in r²SCAN with a U was typically a quarter of HSE06's. So it may be several times too narrow, though the only one that we could set against measurement was too wide."]}, "run_times": {"this_property": ["HSE06 single point with band energies, 3 runs (24 atoms, 18 k-points, spin-polarised): from 35 s to 2.3 min (both of those: bands at 7 k-points) on 16 vCPUs, summing to 3.6 min.", "PBEsol+U single point, 2 runs (24 atoms, 8 k-points, spin-polarised): 11 to 21 s each on 4 vCPUs (Intel Xeon).", "PBEsol+U search for the lowest filling of the orbitals (24 atoms, 8 k-points, spin-polarised, light settings): 5.1 min on 4 vCPUs (Intel Xeon).", "r²SCAN+U single point with independent-particle optics (24 atoms, 100 k-points, 50-point k-mesh for the optics, 223 bands, k·p interpolation between the k-points, spin-polarised): 2.6 min on 16 vCPUs (Intel Xeon).", "r²SCAN+U single point with independent-particle optics (24 atoms, 100 k-points, 1 k-point for the optics, 59 empty bands, spin-polarised): 1.9 min on 16 vCPUs (Intel Xeon).", "Together these used 2.6 vCPU-hours."]}}